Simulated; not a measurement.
{"formula": "Ag2ZrIn", "space_group": "Fm-3m", "property": "orbital make-up of the electronic states", "method": {"name": "r²SCAN, with Löwdin's projections of the states", "program": "our DFT code", "known_error": "In our tests on 61 crystals, our DFT code and VASP agreed within 0.05 eV on a centre and 1 point on a share nine times in ten, but another choice of orbitals often changes a share by 10 to 60% of itself, and typically moves a centre by 0.1 eV, or by 0.3 for an early metal's d and 0.7 for a metal's p."}, "notes": ["Our DFT code projects the states on free atoms' orbitals, made orthogonal by Löwdin's method, and our own script averages over energy, so counts and shares are approximate.", "A shell's centre is the mean energy of the middle 80% of its filled states, over all its element's atoms, and its marks are the means around their 10% and 90% points. Its count includes its share of the bonds, so a formally empty shell has one too.", "Energies are from the Fermi level, and states are counted down to −12 eV, or −17 for Zr 4d, In 5s and In 5p. A shell may have gaps between its marks, so its centre is a mean and needn't be a level. Weight in a distant band can pull a mark far out, and the centre too.", "Densities of states are of both spins, and are converged to about 5%, except beside narrow peaks and in dips. Those at the Fermi level are averaged over about 0.1 eV, so beside a steep edge they take in its tail.", "The rest of the states lies in shells that aren't named, such as most elements' outer s, or in no orbital, as between the atoms. Most metals' empty p shells aren't projected on, so their neighbours' counts and shares take in part of that weight.", "These states are calculated without spin–orbit coupling, which would split In 5p."], "values": {"filled_shells": {"Ag 4d": {"electrons_per_atom": 9.7, "centre_eV": -5.8, "lower_mark_eV": -6.4, "upper_mark_eV": -4.8}, "Zr 4d": {"electrons_per_atom": 3.2, "centre_eV": -2.46, "lower_mark_eV": -6.4, "upper_mark_eV": -0.5}, "In 5s": {"electrons_per_atom": 1.2, "centre_eV": -6.79, "lower_mark_eV": -8.5, "upper_mark_eV": -2.9}, "In 5p": {"electrons_per_atom": 2.8, "centre_eV": -3.25, "lower_mark_eV": -6.4, "upper_mark_eV": -1.1}}, "states_at_the_fermi_level_per_eV_per_atom": 0.36, "mean_states_per_eV_per_atom_in_ranges_from_the_fermi_level": {"−1.5 to 0 eV": 0.38, "−0.3 to 0 eV": 0.31, "0 to 0.3 eV": 0.46, "0 to 1.5 eV": 0.81}, "shares_at_the_fermi_level_percent": {"Zr 4d": 66, "In 5p": 14, "Ag 4d": 7, "In 5s": 1, "the rest": 12}, "states_at_the_fermi_level_per_eV_per_atom_of_its_element": {"Ag 4d": 0.052, "Zr 4d": 0.95, "In 5s": 0.012, "In 5p": 0.2}}, "structure": {"cell": {"a": 6.758}, "sites": [["Ag", "8c", 0.25, 0.25, 0.25], ["Zr", "4a", 0, 0, 0], ["In", "4b", 0.5, 0.5, 0.5]], "relaxed_in": "r²SCAN", "starting_structure": "a calculated one from the Alexandria database"}, "ground_state": {"method": "r²SCAN", "program": "our DFT code", "energy_above_hull_meV_per_atom": 60, "magnetic_order": "none"}, "notes_on_the_results": {"notes": ["Within 1.5 eV of the Fermi level the density of states, per eV and atom and averaged over about 0.1 eV, is highest (1.77) at +0.95 eV. It stays above half of that from +0.78 to +1.28 eV. Within 1.5 eV of the Fermi level it is lowest (0.23) at −0.45 eV."]}, "run_times": {"this_property": ["Our DFT code, r²SCAN single point with density of states (4 atoms, 9×9×9 k-mesh, 17×17×17 k-mesh for the density of states): 10 s on 4 vCPUs (AMD EPYC)."]}}